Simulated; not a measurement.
{"formula": "K3LiNiO4", "space_group": "C2/c", "property": "band gap", "method": {"name": "HSE06, without phonons or spin–orbit coupling", "program": "dft", "known_error": "In our tests on 44 magnetic insulators of 3d metals, HSE06 missed the measured gap, mostly an edge of absorption, by 0.7 eV on average, and was usually too wide."}, "notes": ["HSE06 can hold up moments and open a false gap in a compound that is really a metal, as many with one d electron or a mixed valence are.", "Coordinates of k are in the reciprocal axes of the conventional cell.", "The remaining notes are on the crystal's structure and ground state.", "r²SCAN+U can choose the wrong magnetic order, or give one to a crystal that really has none."], "caution": "The crystal's structure or ground state is in some doubt; see the notes after the results.", "values": {"band_gap_eV": 1.48, "gap_type": "direct", "valence_top_at": "zone-boundary point k = (1, 0, 0)", "conduction_bottom_at": "zone-boundary point k = (1, 0, 0)", "least_direct_gap_eV": 1.48, "sizes_of_the_largest_moments_within_atomic_spheres_μB": {"Ni": 1.11, "O": 0.2}}, "structure": {"cell": {"a": 10.466, "b": 9.425, "c": 5.717, "beta": 104.36}, "sites": [["K", "4e", 0, 0.0962, 0.25], ["K", "8f", 0.1559, 0.4105, 0.4892], ["Li", "4e", 0, 0.7735, 0.25], ["Ni", "4c", 0.25, 0.25, 0], ["O", "8f", 0.0951, 0.3191, 0.0308], ["O", "8f", 0.1627, 0.1355, 0.7591]], "relaxed_in": "r²SCAN+U (U = 2.4 eV on Ni)", "starting_structure": "a calculated one from the Open Quantum Materials Database"}, "ground_state": {"method": "r²SCAN+U", "program": "dft", "energy_above_hull_meV_per_atom": 57, "band_gap_eV": 0.57, "magnetic_order": "ferromagnetic", "kind_of_order_is_decided_in_this_method": false}, "notes_on_the_results": {"notes": ["Both edges belong to the minority spin.", "The remaining notes are on the crystal's structure and ground state.", "The magnetic order is undecided, since the lowest states are too close to rank with confidence.", "The gap depends on the order: in r²SCAN+U and on the same k-points, another state, with opposed spins and no net moment, has a gap that is 0.14 eV wider."]}, "run_times": {"this_property": ["HSE06 single point with band energies (18 atoms, 36 k-points, bands at 6 k-points, spin-polarised): 2.8 min on 16 vCPUs (Intel Xeon)."]}}